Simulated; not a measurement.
{"formula": "SnSb2Te4", "space_group": "Cmcm", "property": "optical response and colour of a metal", "method": {"name": "r²SCAN+rVV10", "program": "dft", "known_error": "In our tests on 21 metals, its reflectance near 633 nm missed the measured one by 4 percentage points in the median, but by 19 to 28 in copper, TiN and AuAl₂, and in an earlier test by 38 in VN."}, "notes": ["The spectrum is that of independent particles, without local fields or spin–orbit coupling. The free electrons' damping isn't calculated, but taken as 0.1 eV. The transitions between bands are smeared by 0.1 eV, and their lifetimes, which would smooth peaks and dips, are left out.", "A reflectance is a flat surface's at normal incidence, and the colour is that of its mirror reflection in daylight. They and ε are means over polarisations. The film is free-standing and has that mean ε, and the sunlight is AM1.5G. The sphere is far smaller than the wavelength, and a value for a range is a mean over photon energy."], "caution": "Some of these results are doubtful; see the notes after them.", "structure": {"cell": {"a": 4.312, "b": 14.291, "c": 14.945}, "sites": [["Sn", "4c", 0, 0.0838, 0.25], ["Sb", "8f", 0, 0.3579, 0.0585], ["Te", "4a", 0, 0, 0], ["Te", "4c", 0, 0.4431, 0.25], ["Te", "8f", 0, 0.2744, 0.6232]], "relaxed_in": "r²SCAN+rVV10", "starting_structure": "a calculated one from the Alexandria database"}, "values": {"unscreened_plasma_energy_of_free_electrons_eV": null, "polarisation_of_plasmon_and_onset": "none, as they are those of the mean ε", "lowest_plasmon_eV": null, "interband_onset_eV": null, "reflectance_percent": {"450 nm": 68, "550 nm": 67, "633 nm": 67, "650 nm": 67}, "permittivity_at_633_nm": {"ε1": -3.4, "ε2": 41}, "interband_ε2": {"0.5 eV": 5.3, "0.75 eV": 28, "1 eV": 46, "1.25 eV": 51, "1.5 eV": 46, "2 eV": 39, "3 eV": 16, "5 eV": 3.8}, "plasmonic_quality_−ε1/ε2_at_633_nm": 0.08, "colour_CIELAB": {"L*": 86, "a*": 0, "b*": 0, "C*": 0}, "sunlight_absorbed_by_an_opaque_piece_percent": 35, "daylight_through_a_10_nm_film_percent": 12, "width_of_hyperbolic_range_eV": 0.0, "absorption_of_a_small_sphere_in_water_um2_per_um3": {"400 to 700 nm": 9.5, "700 to 1350 nm": 2.0}, "mean_interband_ε2_from_800_to_2500_nm": 39}, "ground_state": {"method": "r²SCAN+rVV10", "program": "dft", "energy_above_hull_meV_per_atom": 57, "magnetic_order": "none"}, "notes_on_the_results": {"notes": ["In this method it is a semimetal, whose few free carriers depend on how the Fermi level is smeared. Their plasma energy comes out about 0.1 eV, which is too rough to count as a value, and the plasmon gets none either.", "Up to 8 eV, the mean ε₂ of the transitions between bands has a local peak of 51 at 1.2 eV. It is already over 1 at 0.3 eV, the lowest energy that is looked at, so no onset is given.", "At 633 nm, by axis, ε is −10 + 40i along a, −16 + 39i along b and 16 + 43i along c. Depending on the polarisation, it reflects 69% along a, 71% along b and 62% along c, a contrast of 9 points.", "The absorption of a small sphere of it in water has no strong, clear peak between 0.5 and 5 eV, but rises to 137 μm² per μm³ by 5 eV. The sphere's plasmon needs ε₁ near −3.5 and a small ε₂.", "From 1.36 eV to 2.39 eV, ε₁ is negative for one polarisation and positive for another. But to count as hyperbolic it has to be larger in size than ε₂ in both, and no such range is 0.05 eV wide. Within that stretch it comes nearest at 1.94 eV, where ε is −9.6 + 40i along a, −15 + 41i along b and 17 + 43i along c.", "The remaining notes are on the crystal's structure and ground state.", "Another structure of this formula, one from the Materials Project in space group R-3m, lies 56 meV per atom below the crystal.", "The ground state's bands, in r²SCAN+rVV10, touch or overlap only slightly, and that functional can close a real gap."]}, "run_times": {"this_property": ["r²SCAN+rVV10 single point with independent-particle optics (14 atoms, 80 k-points, 40-point k-mesh for the optics, 231 bands, k·p interpolation between the k-points): 3.8 min on 4 vCPUs (Intel Xeon)."]}}